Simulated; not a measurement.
{"formula": "Al4CO4", "space_group": "Cmc2_1", "property": "point defect", "of": {"defect": "C on Al's site", "site": ["Al", "8b", 0.2288, 0.3359, 0.7904]}, "method": {"name": "HSE06 supercell at one k-point, with the atoms held where r²SCAN left them after a search in PBEsol, and corrected for its size", "program": "VASP 6.6.1, with our DFT code for the band gap and the permittivities, and pydefect 0.10.1 for the correction", "known_error": "This sort of defect wasn't checked systematically, but donors' levels deeper than 0.1 eV were 0.3 eV from measured ones on average, and anion vacancies' 0.5 eV."}, "notes": ["Only the nearest neighbours are listed, so longer bonds may be left out.", "The remaining notes are on the crystal's structure and ground state.", "The gap in r²SCAN is typically 20 to 30% too narrow, by our tests."], "caution": "Some of these results are doubtful; see the notes after them.", "values": {"host_band_gap_eV": 5.18, "stable_charges": [1, 0, -1, -2], "transition_levels": [{"charges": "+1/0", "above_valence_band_eV": 2.93, "below_conduction_band_eV": 2.25}, {"charges": "0/-1", "above_valence_band_eV": 3.32, "below_conduction_band_eV": 1.86}, {"charges": "-1/-2", "above_valence_band_eV": 4.86, "below_conduction_band_eV": 0.32}]}, "structure": {"cell": {"a": 5.738, "b": 8.539, "c": 9.095}, "sites": [["Al", "4a", 0, 0.0619, 0], ["Al", "4a", 0, 0.3986, 0.0804], ["Al", "8b", 0.2288, 0.3359, 0.7904], ["C", "4a", 0, 0.1952, 0.1747], ["O", "4a", 0, 0.1952, 0.8448], ["O", "4a", 0, 0.4418, 0.7008], ["O", "8b", 0.2449, 0.0652, 0.4661]], "relaxed_in": "r²SCAN", "starting_structure": "a measured one from the Crystallography Open Database"}, "ground_state": {"method": "r²SCAN", "program": "our DFT code", "energy_above_hull_meV_per_atom": 0, "magnetic_order": "none"}, "notes_on_the_results": {"notes": ["Charges from +1 to −3 were calculated, in a supercell of 72 atoms whose images lie 10.3 Å apart. There, at one mean-value k-point, away from Γ, VASP relaxed 20 defect structures with PBEsol, and then, with r²SCAN, the best at each charge that the defect held. A relaxation stops, often at its first step in the second functional, once it is predicted to gain under 4 meV more in the first or 8 meV in the second, and that gain is counted. One that runs out of steps may have up to 50 meV left. The size correction (after Kumagai and Oba) uses a static permittivity of 5.7 to 6.3 by axis. Of three sites it is on the one that is lowest at a charge of +1, by 0.27 and 0.68 eV in PBEsol. Its other charges were started only there, and on another site its levels may differ.", "VASP then ran HSE06 on four of the defect's structures and on the perfect cell, with the atoms held. Those are the states that were stable in r²SCAN or might become so, and the hybrid hasn't tested any other charge. The valence-band top is the perfect cell's highest level, moved by r²SCAN's step from its k-point to the true top, and the gap of 5.2 eV is HSE06's by our DFT code.", "As the Fermi level rises through the gap, the defect's charge goes from +1 to 0, then −1, then −2. (+1/0) lies 2.93 eV above the valence-band top and 2.25 eV below the conduction-band bottom. (0/−1) lies 3.32 eV above the valence-band top and 1.86 eV below the conduction-band bottom. (−1/−2) lies 4.86 eV above the valence-band top and 0.32 eV below the conduction-band bottom.", "Counting from the valence-band top, the study from r²SCAN's energies, in the same gap, has (+1/0) at 2.79 eV; (0/−1) at 3.09 eV; (−1/−2) at 4.86 eV.", "At a charge of +1, it has 3 O at 1.45 to 1.59 Å and 1 C at 1.54 Å, where Al had 3 O at 1.79 to 1.85 Å and 1 C at 1.90 Å. At a charge of 0, with one unpaired electron and 76% of the atoms' spin on one C, it has 2 O at 1.44 Å and 1 C at 1.49 Å, where Al had 3 O at 1.79 to 1.85 Å and 1 C at 1.90 Å, and lies 0.4 Å off the site. At a charge of −1, it has 1 C at 1.25 Å, where Al had 3 O at 1.79 to 1.85 Å and 1 C at 1.90 Å, and lies 1.7 Å off the site. At a charge of −2, with one unpaired electron and 67% of the atoms' spin on two C, it has 1 C at 1.31 Å, where Al had 3 O at 1.79 to 1.85 Å and 1 C at 1.90 Å, and lies 1.9 Å off the site, and one C atom has moved 0.8 Å off its site.", "HSE06 often makes so wide a gap too narrow, by a few tenths of an eV or, in the widest, by over 2 eV, so levels may lie further from one edge or both than is given, and one just inside the true gap may be missed."]}, "run_times": {"this_property": ["Our DFT code, r²SCAN single point (18 atoms, 48 k-points): 21 s on 4 vCPUs (Intel Xeon).", "Our DFT code, HSE06 single point with band energies (18 atoms, 32 k-points, bands at 2 k-points): 55 s on 16 vCPUs (Intel Xeon).", "Our DFT code, r²SCAN single point with band energies (18 atoms, 108 k-points, bands at 4 k-points): 9 s on 4 vCPUs (AMD EPYC).", "Our DFT code, r²SCAN DFPT Γ-point phonons, permittivity and Born charges with their ground state (18 atoms, 48 k-points, further k-points of its own for the field's response): 18 s on 16 vCPUs (AMD EPYC).", "pydefect, finite-size charge corrections, 24 runs: 2 to 3 s each on 4 vCPUs (AMD EPYC), summing to 68 s.", "Its runs, timed or not, include those on the perfect crystal, and the semilocal search for the defect's structures."]}}